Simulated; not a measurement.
{"formula": "Y2Cu2Sn", "space_group": "P4/mbm", "property": "Mössbauer parameters", "of": {"nucleus": "119Sn"}, "method": {"name": "r²SCAN", "program": "dft", "known_error": "In our tests its isomer shifts missed 27 measured ones by 0.12 mm/s on average, and its splittings were typically a quarter off, and too large for tin(II)."}, "notes": ["The parameters are for atoms at rest. Velocities are for the γ ray of 23.87 keV. The splitting has the sign of eQVzz, for the excited level's tabulated quadrupole moment Q of −132 mb (Stone, IAEA, INDC(NDS)-0833, 2021).", "The isomer shift is against CaSnO₃ or SnO₂, from the density at the nucleus by a straight line that is fitted to the measured shifts of 27 sites. How well it ranks similar crystals hasn't been tested.", "Spin–orbit coupling is left out, which can move the gradients at and beside Sn. In our tests it moved some heavy elements' by next to nothing, and Bi's in Bi₂Se₃ by over half."], "caution": "The crystal's structure or ground state is in some doubt; see the notes after the results.", "structure": {"cell": {"a": 7.403, "c": 3.827}, "sites": [["Y", "4g", 0.1727, 0.6727, 0], ["Cu", "4h", 0.3807, 0.8807, 0.5], ["Sn", "2b", 0, 0, 0.5]], "relaxed_in": "r²SCAN", "starting_structure": "a calculated one from the Alexandria database"}, "values": {"sites": {"Sn": {"isomer_shift_mm_per_s": 1.76, "quadrupole_splitting_mm_per_s": -0.53, "Vzz_1e21_V_per_m2": 6.38, "asymmetry": 0, "Vzz_axis": "along c"}}}, "ground_state": {"method": "r²SCAN", "program": "dft", "energy_above_hull_meV_per_atom": 55, "magnetic_order": "none"}, "notes_on_the_results": {"notes": ["At Sn, a coarser mesh of k-points changes the quadrupole splitting by 0.03 mm/s.", "By Löwdin's projections, Sn's valence shell holds 1.40 s and 3.24 p electrons, of which the p orbital along the axis of Vzz holds 0.99 electrons, and the two across it 1.12 each on average. These counts move charge from anions to cations, so they compare only between sites with like neighbours, and to about 0.03 electron. In our tests an imbalance of under 0.2 electron followed the gradient poorly. In a few test crystals an s electron was worth about +3.6 mm/s of shift, and a p electron −0.4.", "The remaining notes are on the crystal's structure and ground state.", "Another structure of this formula, one from Alexandria in space group Cmmm, lies 13 meV per atom below the crystal."]}, "run_times": {"this_property": ["r²SCAN single point with electric field gradients (10 atoms, 1,944 k-points): 10 s on 16 vCPUs (AMD EPYC).", "r²SCAN single point with electric field gradients (10 atoms, 882 k-points): 21 s on 4 vCPUs (AMD EPYC).", "r²SCAN single point (10 atoms, 448 k-points): 20 s on 4 vCPUs (AMD EPYC).", "Together these used 5.4 vCPU-minutes."]}}